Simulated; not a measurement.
{"formula": "KBe2(BO3)F2", "space_group": "R32", "property": "Seebeck coefficient against doping and temperature", "of": {"carriers": "electrons"}, "method": {"name": "Boltzmann equation at a constant relaxation time, on r²SCAN's bands with spin–orbit coupling", "program": "The DFT code and BoltzTraP2 26.3.1", "known_error": "In our only tests with gaps over 1 eV in r²SCAN, on three oxides and TiCoSb, whose gaps reach 2.2 eV, it fell short of all 14 measured coefficients, typically by a third."}, "notes": ["BoltzTraP2 interpolated the bands from 93 k-points that symmetry leaves distinct, and misses further points near the edges by about 1 meV.", "Each mass is that of one parabolic band with as many electrons and the same conductivity or Seebeck coefficient.", "The values without an axis are for grains of all orientations side by side.", "While one sign of carrier conducts, the coefficient depends on how the relaxation time changes with energy, and not on its length. The second set of values has scattering in proportion to the density of states, which in doped crystals missed measurements by more, nearly always falling short, and sometimes had the wrong sign.", "The highest power factor is sought among the dopings of 10¹⁷ to 10²¹ per cm³ that give the coefficient the carriers' own sign, and leave the Fermi level within 0.5 eV of the gap.", "Doping only moves the Fermi level in the static crystal's bands, which is crude at 10²¹ per cm³. Phonon drag and polarons are left out, and whether the crystal can be so doped or so heated isn't calculated.", "The remaining notes are on the crystal's structure and ground state.", "The gap in r²SCAN is typically 20 to 30% too narrow, by our tests."], "caution": "Some of these results are doubtful; see the notes after them.", "values": {"net_doping_per_cm3": [1e+18, 1e+19, 1e+20, 1e+21], "seebeck_coefficient_microvolt_per_K": {"300 K": [-425, -233, -79, null], "600 K": [-515, -319, -140, null], "900 K": [-568, -371, -184, null]}, "seebeck_coefficient_with_scattering_by_density_of_states_microvolt_per_K": {"300 K": [-376, -189, -54, null], "600 K": [-468, -273, -103, null], "900 K": [-520, -324, -142, null]}, "seebeck_coefficient_by_axis_microvolt_per_K": {"a": {"300 K": [-425, -233, -79, null], "600 K": [-515, -319, -140, null], "900 K": [-568, -371, -183, null]}, "c": {"300 K": [-425, -233, -79, null], "600 K": [-515, -319, -140, null], "900 K": [-569, -372, -184, null]}}, "conductivity_over_relaxation_time_1e18_per_ohm_m_s": {"300 K": [0.048, 0.48, 4.7, null], "600 K": [0.047, 0.47, 4.6, null], "900 K": [0.046, 0.46, 4.5, null]}, "conductivity_over_relaxation_time_by_axis_1e18_per_ohm_m_s": {"a": {"300 K": [0.044, 0.44, 4.3, null], "600 K": [0.043, 0.43, 4.2, null], "900 K": [0.042, 0.42, 4.1, null]}, "c": {"300 K": [0.056, 0.55, 5.4, null], "600 K": [0.055, 0.55, 5.4, null], "900 K": [0.054, 0.54, 5.3, null]}}, "fermi_level_above_the_conduction_band_bottom_eV": {"300 K": [-0.06, 0.0, 0.13, null], "600 K": [-0.18, -0.06, 0.11, null], "900 K": [-0.32, -0.13, 0.08, null]}, "conductivity_mass_in_electron_masses": {"300 K": [0.59, 0.59, 0.6, null], "600 K": [0.6, 0.6, 0.61, null], "900 K": [0.61, 0.61, 0.62, null]}, "seebeck_mass_in_electron_masses": {"300 K": [0.59, 0.59, 0.59, null], "600 K": [0.59, 0.59, 0.6, null], "900 K": [0.6, 0.6, 0.6, null]}, "highest_power_factor_over_relaxation_time_1e10_W_per_m_K2_s": {"300 K": 3.2, "600 K": 9.0, "900 K": 16}, "doping_at_that_power_factor_per_cm3": {"300 K": 4e+19, "600 K": 1e+20, "900 K": 2e+20}, "seebeck_coefficient_at_that_power_factor_microvolt_per_K": {"300 K": -129, "600 K": -132, "900 K": -133}, "gap_of_these_bands_eV": 6.94}, "structure": {"cell": {"a": 4.425, "c": 18.535}, "sites": [["K", "3a", 0, 0, 0], ["Be", "6c", 0, 0, 0.1976], ["B", "3b", 0, 0, 0.5], ["O", "9e", 0.6906, 0, 0.5], ["F", "6c", 0, 0, 0.2797]], "relaxed_in": "r²SCAN", "starting_structure": "a measured one from the Crystallography Open Database"}, "ground_state": {"method": "r²SCAN", "program": "dft", "energy_above_hull_meV_per_atom": 0, "magnetic_order": "none"}, "notes_on_the_results": {"notes": ["The bands have a gap of 6.94 eV, against a gap of 6.95 eV without spin–orbit coupling.", "Within 0.3 eV of their bottom, the conduction bands have minima at Γ (one valley).", "A null Seebeck coefficient at one doping is where the Fermi level would lie over 0.5 eV beyond the gap, which wasn't calculated."]}, "run_times": {"this_property": ["r²SCAN+SOC single point with band energies, 2 runs (9 atoms, 108 k-points): 8 s (bands at 48 k-points) and 8 s (bands at 55 k-points) on 16 vCPUs (AMD EPYC).", "r²SCAN+SOC single point with band energies (9 atoms, 108 k-points, bands at 18 k-points): 12 s on 4 vCPUs (AMD EPYC).", "BoltzTraP2, band interpolation and Boltzmann transport (9 atoms, 12 bands, 93 irreducible k-points): 8 s on 4 vCPUs (Intel Xeon).", "BoltzTraP2, band interpolation and search for valleys (9 atoms, 12 bands, 93 irreducible k-points): 3 s on 4 vCPUs (AMD EPYC).", "Together these used 5.8 vCPU-minutes."]}}